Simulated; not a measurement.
{"material": "amorphous P₀.₇Ta₀.₃O₂.₅ on 3C-SiC", "family": "amorphous insulators on silicon, germanium and other cubic channels", "design": {"channel": "3C-SiC", "host": "P", "guest": "Ta", "share": 0.3, "nitrogen": 0}, "what": "one cell of amorphous P₀.₇Ta₀.₃O₂.₅", "formula": "Ta9O75P21", "method": "Quenched from the melt with the learned potential PET-MAD, which also gave the vibrations, and relaxed with its cell in r²SCAN (our DFT code). The gap with vibrations is from one snapshot, so its difference from the gap at rest is noisy. A gap is at Γ. It passes over one filled level for every 20 anions, and up to as many empty ones that are spread over fewer than ten atoms. The optical permittivity is from r²SCAN in VASP.", "check_against_measurements": {"summary": "This method failed its check, against internal photoemission from one group on 12 channels and photoemission from seven groups on silicon. Between channels, a change in the insulator's conduction edge over the channel's valence edge was 0.68 eV off (root mean square), where 0.5 was allowed and predicting no change gives 0.70. A change of insulator was 0.69 eV off for electrons, against 0.64, and 0.87 for holes, against 0.92. Without silica, both were about twice as far off as predicting no change. Against internal photoemission, the conduction edges of insulators other than silica lay 0.5 eV too low on silicon, on average, and 0.5 eV too high on germanium. Barriers for holes were 0.7 eV too high on average, and Al₂O₃'s and HfO₂'s on silicon 0.9 to 2.3 eV too high. Nine of the alloy channels weren't compared, SiGe among them. The channel's gap, which the barrier for electrons subtracts, is unchecked, as are the density, the permittivity and the bonds.", "properties": {}}, "caveats": ["By our own rule, a cell is partly crystallised if its cations' strongest Bragg peak is over half a perfect crystal's. Glassy ones have 0.15 to 0.4 of it, and some lie between.", "The hybrid's gaps of these glasses can miss those of real films by about 2 eV either way. Silica's is 9.9 eV against a measured 8.9 (Afanas'ev and Stesmans, 2000)."], "quench_ps": 13.8, "partly_crystallised": false, "density_g_cm3": 3.36, "optical_permittivity_zz": 2.455, "gap_ev": {"r2scan": 3.363, "hse06": 4.478, "dielectric_dependent_pbe0": 6.745, "dielectric_dependent_pbe0_with_vibrations": 6.618}, "cations": {"P": {"anions_around": 4.0, "median_bond_angstrom": 1.546}, "Ta": {"anions_around": 6.111, "median_bond_angstrom": 1.995}}, "largest_force_left_ev_angstrom": 0.038, "structure_from_learned_potential": {"lattice_angstrom": [[12.252, 0.0, 0.0], [0.0, 12.252, 0.0], [0.0, 0.0, 12.252]], "sites_fractional": [["O", 0.4258, 0.2447, 0.6622], ["O", 0.9921, 0.2789, 0.485], ["O", 0.9532, 0.5394, 0.8819], ["O", 0.9358, 0.737, 0.7947], ["O", 0.1469, 0.5882, 0.969], ["O", 0.6922, 0.5369, 0.7599], ["P", 0.2222, 0.426, 0.6987], ["P", 0.8409, 0.5719, 0.5108], ["Ta", 0.5973, 0.8255, 0.6022], ["P", 0.6202, 0.1017, 0.5548], ["P", 0.0288, 0.8881, 0.2616], ["P", 0.7216, 0.3155, 0.9232], ["P", 0.7772, 0.0761, 0.3774], ["O", 0.927, 0.8166, 0.2893], ["O", 0.8442, 0.3097, 0.1531], ["O", 0.0701, 0.1999, 0.0207], ["P", 0.9161, 0.4257, 0.8448], ["O", 0.4551, 0.7687, 0.9634], ["O", 0.0021, 0.7672, 0.0164], ["Ta", 0.4871, 0.4582, 0.9571], ["O", 0.8076, 0.6439, 0.0639], ["O", 0.8294, 0.3907, 0.9315], ["O", 0.5729, 0.6798, 0.6736], ["P", 0.1694, 0.8085, 0.7094], ["O", 0.6388, 0.9822, 0.586], ["O", 0.2695, 0.1711, 0.9072], ["O", 0.9228, 0.948, 0.6979], ["O", 0.9182, 0.4719, 0.4777], ["O", 0.9763, 0.2032, 0.2806], ["O", 0.4649, 0.1549, 0.9767], ["O", 0.0098, 0.9956, 0.3259], ["P", 0.4263, 0.22, 0.5308], ["O", 0.8795, 0.8334, 0.4995], ["Ta", 0.1272, 0.2442, 0.9009], ["O", 0.4482, 0.8122, 0.5297], ["O", 0.823, 0.8519, 0.0729], ["O", 0.3343, 0.1794, 0.1037], ["O", 0.6578, 0.1876, 0.6292], ["P", 0.2641, 0.146, 0.3911], ["O", 0.1561, 0.4735, 0.6126], ["O", 0.0769, 0.7948, 0.6287], ["O", 0.9988, 0.9314, 0.138], ["O", 0.6321, 0.6958, 0.8722], ["Ta", 0.0298, 0.677, 0.8955], ["O", 0.4983, 0.5548, 0.8186], ["O", 0.4936, 0.1083, 0.531], ["O", 0.0563, 0.0868, 0.5657], ["P", 0.7577, 0.743, 0.1066], ["O", 0.545, 0.5898, 0.0261], ["O", 0.3243, 0.9906, 0.9947], ["P", 0.34, 0.1075, 0.9906], ["O", 0.3393, 0.5197, 0.9697], ["O", 0.6691, 0.1151, 0.4348], ["Ta", 0.8934, 0.7989, 0.6502], ["O", 0.5556, 0.4027, 0.6578], ["O", 0.3194, 0.9713, 0.5916], ["O", 0.6602, 0.793, 0.4646], ["O", 0.4734, 0.3087, 0.4684], ["O", 0.8195, 0.6392, 0.4087], ["O", 0.7045, 0.3118, 0.7954], ["P", 0.2234, 0.4981, 0.9299], ["O", 0.3545, 0.4371, 0.665], ["O", 0.7605, 0.9578, 0.3453], ["O", 0.1332, 0.8334, 0.267], ["O", 0.3061, 0.1846, 0.5143], ["O", 0.4494, 0.355, 0.8307], ["P", 0.865, 0.2504, 0.2525], ["Ta", 0.716, 0.3992, 0.6686], ["P", 0.8915, 0.3447, 0.4716], ["O", 0.7336, 0.7539, 0.2299], ["O", 0.7256, 0.2101, 0.9751], ["O", 0.477, 0.8809, 0.7037], ["P", 0.9439, 0.8827, 0.0347], ["O", 0.8735, 0.0992, 0.4496], ["O", 0.1881, 0.3861, 0.9649], ["P", 0.5557, 0.7101, 0.9816], ["O", 0.7807, 0.1486, 0.2721], ["P", 0.4473, 0.362, 0.7069], ["O", 0.1888, 0.0459, 0.4111], ["O", 0.0088, 0.3476, 0.8431], ["O", 0.6396, 0.771, 0.0578], ["P", 0.38, 0.8734, 0.6202], ["O", 0.6327, 0.3997, 0.9577], ["O", 0.2089, 0.3143, 0.7458], ["P", 0.4588, 0.2217, 0.0916], ["O", 0.7364, 0.5203, 0.555], ["O", 0.1666, 0.2285, 0.373], ["O", 0.3588, 0.1402, 0.3204], ["O", 0.165, 0.9288, 0.7509], ["O", 0.5416, 0.2042, 0.1736], ["O", 0.2236, 0.5111, 0.8022], ["Ta", 0.793, 0.7989, 0.3737], ["O", 0.864, 0.4317, 0.7314], ["O", 0.8984, 0.639, 0.5974], ["O", 0.8345, 0.3278, 0.3589], ["Ta", 0.0515, 0.0272, 0.7018], ["Ta", 0.046, 0.1268, 0.4089], ["P", 0.5978, 0.6159, 0.7769], ["O", 0.9487, 0.9505, 0.9375], ["O", 0.8031, 0.3224, 0.5577], ["O", 0.0564, 0.1391, 0.7968], ["O", 0.4464, 0.3467, 0.057], ["O", 0.2883, 0.784, 0.6696], ["O", 0.1518, 0.7344, 0.8107], ["O", 0.7439, 0.8067, 0.6734]]}, "structure_after_r2scan": {"lattice_angstrom": [[12.215, -0.057, 0.585], [-0.057, 11.999, 0.389], [0.585, 0.389, 11.77]], "sites_fractional": [["O", 0.4057, 0.2483, 0.6685], ["O", 0.0069, 0.281, 0.4854], ["O", 0.9529, 0.5282, 0.8632], ["O", 0.9155, 0.7408, 0.8159], ["O", 0.1166, 0.5789, 0.998], ["O", 0.6801, 0.5125, 0.768], ["P", 0.2216, 0.4612, 0.7119], ["P", 0.845, 0.5704, 0.5211], ["Ta", 0.5948, 0.8249, 0.6097], ["P", 0.6226, 0.1123, 0.5571], ["P", 0.0432, 0.9164, 0.2263], ["P", 0.7071, 0.3055, 0.9459], ["P", 0.7987, 0.0892, 0.3697], ["O", 0.956, 0.8291, 0.2822], ["O", 0.8914, 0.3439, 0.1359], ["O", 0.0537, 0.1649, 0.0266], ["P", 0.898, 0.4166, 0.8466], ["O", 0.4801, 0.7692, 0.01], ["O", 0.0226, 0.8026, 0.0026], ["Ta", 0.4569, 0.4354, 0.9819], ["O", 0.8662, 0.655, 0.0462], ["O", 0.794, 0.4087, 0.9361], ["O", 0.5707, 0.6687, 0.6786], ["P", 0.1552, 0.7985, 0.7108], ["O", 0.6364, 0.9914, 0.5971], ["O", 0.2556, 0.171, 0.8987], ["O", 0.9049, 0.9516, 0.6954], ["O", 0.9335, 0.4768, 0.4877], ["O", 0.0091, 0.2255, 0.269], ["O", 0.4484, 0.1388, 0.9466], ["O", 0.0336, 0.0135, 0.3059], ["P", 0.4287, 0.2339, 0.5316], ["O", 0.8855, 0.8369, 0.5002], ["Ta", 0.1094, 0.2381, 0.9048], ["O", 0.4552, 0.8133, 0.5251], ["O", 0.8258, 0.8591, 0.0364], ["O", 0.3189, 0.111, 0.095], ["O", 0.6491, 0.2009, 0.6331], ["P", 0.2812, 0.1775, 0.3751], ["O", 0.1708, 0.5367, 0.6319], ["O", 0.0666, 0.7955, 0.6292], ["O", 0.975, 0.9657, 0.1177], ["O", 0.6286, 0.6746, 0.8785], ["Ta", 0.0003, 0.6681, 0.9217], ["O", 0.4832, 0.5434, 0.8396], ["O", 0.4996, 0.1225, 0.5301], ["O", 0.0653, 0.0724, 0.561], ["P", 0.787, 0.7406, 0.0955], ["O", 0.5293, 0.5627, 0.0486], ["O", 0.3115, 0.9686, 0.9311], ["P", 0.3256, 0.083, 0.9593], ["O", 0.3101, 0.5021, 0.0142], ["O", 0.6874, 0.1302, 0.4338], ["Ta", 0.8854, 0.8002, 0.6633], ["O", 0.5496, 0.3954, 0.6705], ["O", 0.3212, 0.9729, 0.5843], ["O", 0.6712, 0.8032, 0.465], ["O", 0.4826, 0.3304, 0.4695], ["O", 0.8343, 0.6437, 0.4123], ["O", 0.6966, 0.2857, 0.816], ["P", 0.2014, 0.4927, 0.9593], ["O", 0.355, 0.4517, 0.6693], ["O", 0.7819, 0.9719, 0.3343], ["O", 0.1505, 0.8757, 0.1878], ["O", 0.3144, 0.1932, 0.5057], ["O", 0.4166, 0.3484, 0.8474], ["P", 0.9019, 0.2763, 0.2399], ["Ta", 0.7098, 0.3716, 0.6739], ["P", 0.9084, 0.3495, 0.471], ["O", 0.7727, 0.7479, 0.2228], ["O", 0.7358, 0.2082, 0.0143], ["O", 0.4607, 0.871, 0.7081], ["P", 0.952, 0.908, 0.0088], ["O", 0.8888, 0.1047, 0.4451], ["O", 0.1556, 0.3759, 0.9814], ["P", 0.5632, 0.6847, 0.0041], ["O", 0.812, 0.1734, 0.2618], ["P", 0.4328, 0.3632, 0.7177], ["O", 0.2145, 0.066, 0.3845], ["O", 0.972, 0.3225, 0.8698], ["O", 0.6689, 0.7166, 0.0661], ["P", 0.3754, 0.8695, 0.6159], ["O", 0.6002, 0.3705, 0.9761], ["O", 0.1838, 0.3447, 0.7478], ["P", 0.4384, 0.1722, 0.0803], ["O", 0.7381, 0.5064, 0.5573], ["O", 0.1809, 0.2554, 0.3716], ["O", 0.3782, 0.1973, 0.295], ["O", 0.1519, 0.9181, 0.7557], ["O", 0.5318, 0.1384, 0.1395], ["O", 0.2358, 0.5224, 0.8293], ["Ta", 0.8144, 0.8067, 0.3738], ["O", 0.8577, 0.4129, 0.7275], ["O", 0.8865, 0.6363, 0.6133], ["O", 0.8656, 0.35, 0.3503], ["Ta", 0.0407, 0.0219, 0.7146], ["Ta", 0.0647, 0.1345, 0.403], ["P", 0.5906, 0.597, 0.7857], ["O", 0.9606, 0.979, 0.9016], ["O", 0.8109, 0.31, 0.5548], ["O", 0.0614, 0.1501, 0.7802], ["O", 0.4113, 0.3028, 0.0732], ["O", 0.2768, 0.7763, 0.6635], ["O", 0.1285, 0.7142, 0.8134], ["O", 0.7321, 0.8073, 0.6834]]}, "run_times": ["r²SCAN and HSE06 on the channel's crystal in our DFT code (8 atoms): 9 s on 16 vCPUs (AMD EPYC).", "melt, quench and vibrations of the glass with PET-MAD, 6 runs (105 atoms): 1,469 to 3,062 s each on 4 vCPUs (AMD EPYC, Intel Xeon).", "r²SCAN relaxation of the glass in our DFT code, 6 runs (105 atoms): 200 to 850 s each on 16 vCPUs (AMD EPYC, Intel Xeon).", "levels of the glass in our DFT code, once with HSE06 and twice with dielectric-dependent PBE0, 6 runs (105 atoms): 244 to 574 s each on 16 vCPUs (AMD EPYC, Intel Xeon).", "melt and quench of the insulator on the channel with PET-MAD, 10 runs (234 atoms): 765 to 1,192 s each on 16 vCPUs (AMD EPYC).", "r²SCAN relaxation of the stack in our DFT code, 10 runs (234 atoms): 120 to 383 s each on 16 vCPUs (AMD EPYC, Intel Xeon)."]}